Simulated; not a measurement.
{"formula": "HfZrZn6", "space_group": "P-6m2", "property": "surface energy and work function", "of": {"face": "(1 0 -1 1)", "terminations": ["ZrZn, with HfZn at 0.48 Å beneath it as cut", "2 Zn, with 2 Zn at 0.61 Å and HfZn at 1.71 Å beneath it as cut"]}, "method": {"name": "r²SCAN on a slab", "program": "dft", "known_error": "In our r²SCAN tests, work functions were 0.2 eV too low on average and up to 0.7 (37 faces of 16 crystals), and five elements' mean surface energies within 21% of measurement; compounds' are untested."}, "notes": ["The surface stress is rough: in our test on one face of a metal, it went from 0.8 to 1.9 N/m with the mesh and the thickness.", "The slab's two sides differ, so its energy and stress are their means, and any pair of numbers is in the order of the terminations.", "The slab is bare and stoichiometric. A learned potential (PET-OMat) chose its cut and starting positions, from which r²SCAN relaxed it, with its middle held. A reconstruction may have been missed, and no other thickness was tried.", "The values leave out spin–orbit coupling."], "structure": {"cell": {"a": 5.818, "c": 4.319}, "sites": [["Hf", "1a", 0, 0, 0], ["Zr", "1d", "1/3", "2/3", 0.5], ["Zn", "3j", 0.5104, 0.4896, 0], ["Zn", "3k", 0.8247, 0.1753, 0.5]], "relaxed_in": "r²SCAN", "starting_structure": "a calculated one, made by putting other elements into a structure from the Materials Project or the Crystallography Open Database and relaxing it with the learned potential PET-OMat", "slab": {"atoms": 32, "thickness_A": 13.1, "surface_cell": {"a": 5.82, "b": 7.25, "gamma": 66.3}}}, "values": {"mean_surface_energy_J_per_m2": 1.71, "work_function_eV": [4.03, 4.23], "mean_tensile_surface_stress_averaged_over_directions_N_per_m": 1.9, "outer_atoms_move_out_from_slab_middle_A": [{"Zr": -0.17, "Zn": -0.01}, {"Zn": -0.12}]}, "ground_state": {"method": "r²SCAN", "program": "dft", "energy_above_hull_meV_per_atom": 8, "magnetic_order": "none"}, "notes_on_the_results": {"notes": ["The cut breaks 25.9 Zn–Zn (2.68 to 3.06 Å), 13.0 Hf–Zn (2.79 to 2.91 Å) and 13.0 Zr–Zn (2.80 to 2.91 Å) bonds per nm², for the two new faces together.", "Another cut of this face gives 1.65 J/m², as the mean of its two sides."]}, "run_times": {"this_property": ["The learned potential PET-OMat, first guess at the structure, which DFT may not use (8 atoms): 10 s on 4 vCPUs (AMD EPYC).", "The learned potential PET-OMat, screening and relaxations of candidate slabs, 3 runs (at most 112 atoms): from 22 s (1 face) to 3.0 min (12 faces) on 16 vCPUs (AMD EPYC), summing to 4.6 min.", "r²SCAN relaxation in a fixed cell, 4 runs (cell with vacuum): from 28 s (24 atoms, 49 k-points, 4 steps) to 2.0 min (32 atoms, 49 k-points, 5 steps) on 16 vCPUs (Intel Xeon), summing to 4.0 min.", "r²SCAN single point, 4 runs (cell with vacuum): from 13 s (24 atoms, 100 k-points) to 2.0 min (32 atoms, 100 k-points) on 16 vCPUs, summing to 4.8 min.", "r²SCAN single point, 3 runs (8 atoms): from 24 s (1,600 k-points) to 78 s (1,690 k-points) on 4 vCPUs (Intel Xeon), summing to 2.6 min.", "Together these used 3.8 vCPU-hours.", "These runs were for 4 cuts of its faces together."]}}